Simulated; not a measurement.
{"formula": "Fe5Co6Ir", "space_group": "Cmmm", "property": "Bader charges", "method": {"name": "r²SCAN, with Bader's analysis of the density", "program": "our DFT code", "known_error": "In our tests on over 100 crystals, our DFT code's and VASP's mean charges of an element differed by 0.01 e in the median, and by about 0.3 e at most, in perchlorates, where our DFT code's match a calculation with all the electrons."}, "notes": ["Sites are numbered by element in the order of the structure's list, and are given only where an element's atoms differ by 0.05 e or more.", "A Bader charge is not an oxidation state: in a salt it's usually smaller, and in an alloy it also counts how the atoms share the space.", "Our own script averages the atoms' charges, and gives any maximum of the density on a bond between two like atoms of a non-metal or metalloid to those atoms.", "Electrons between the atoms, as in an electride, count as an atom's unless the density has a maximum there.", "The values leave out spin–orbit coupling.", "The remaining notes are on the crystal's structure and ground state.", "r²SCAN puts the magnetic metals Cr, Fe and Co too low in energy beside many of their compounds, so one that has been made can seem unstable, most of all where that element is among its competing phases.", "The magnetic orders were compared without spin–orbit coupling, which is strong on Ir, and can change which is lowest.", "r²SCAN can give a metal moments that are too large, or that the real one lacks, and can choose the wrong order."], "structure": {"cell": {"a": 4.035, "b": 12.123, "c": 5.751}, "sites": [["Fe", "2a", 0, 0, 0], ["Fe", "4i", 0, 0.333, 0], ["Fe", "4j", 0, 0.3354, 0.5], ["Co", "4l", 0, 0.5, 0.2385], ["Co", "8n", 0, 0.1696, 0.2465], ["Ir", "2d", 0, 0, 0.5]], "relaxed_in": "r²SCAN", "starting_structure": "a calculated one from the Alexandria database"}, "values": {"mean_charges_e": {"Fe": 0.32, "Co": -0.1, "Ir": -1.0}, "charges_of_unlike_sites_e": {"Fe1": 0.34, "Fe2": 0.26, "Fe3": 0.38, "Co1": -0.04, "Co2": -0.13}, "mean_basin_volumes_Å3": {"Fe": 10.8, "Co": 11.5, "Ir": 17.6}}, "ground_state": {"method": "r²SCAN", "program": "our DFT code", "energy_above_hull_meV_per_atom": 18, "magnetic_order": "ferromagnetic"}, "run_times": {"this_property": ["Our DFT code, r²SCAN single point with Bader charges (12 atoms, 576 k-points, spin-polarised): 95 s on 16 vCPUs (Intel Xeon)."]}}